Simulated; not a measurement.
{"formula": "MgF2", "space_group": "P4_2/mnm", "property": "point defect", "of": {"defect": "interstitial Cu"}, "method": {"name": "r²SCAN supercell at one k-point, searched from several starting structures in PBEsol, relaxed in VASP, given its energies by single points in our DFT code, corrected for its size, and set against HSE06's band edges", "program": "VASP 6.6.1 for the supercells' structures, with our DFT code for their energies, our DFT code for the band edges and the permittivity, and pydefect 0.10.1 for the correction", "known_error": "Twenty-nine levels of Ti to Cu, nearly all in tetrahedral semiconductors, were 0.2 eV from measured ones on average, but both in gaps of over 3.5 eV were 0.8 too high; formation energies were 0.5 eV off for Schottky and Frenkel pairs, nearly all in halides, and a like calculation of neutral oxygen vacancies was 0.8 eV off. All those tests but the oxygen vacancies' had VASP's energies for the supercells, and not our DFT code's. The cells weren't relaxed again in our DFT code, which would usually change the energies only slightly. A capture's relaxation and emission peak are more sensitive to that."}, "notes": ["Charges from +3 to −1 were calculated, in a supercell of 78 atoms whose images lie 9.7 Å apart. There, at one mean-value k-point, away from Γ, VASP relaxed 18 defect structures with PBEsol, and then, with r²SCAN, the best at each charge that the defect held. A relaxation stops, often at its first step in the second functional, once it is predicted to gain under 4 meV more in the first or 8 meV in the second, and that gain is counted. One that runs out of steps may have up to 50 meV left. The size correction (after Kumagai and Oba) uses a static permittivity of 4.6 to 5.4 by axis.", "Where Cu has a partly filled d or f shell, its levels are less sure, since r²SCAN misplaces such a shell.", "The remaining notes are on the crystal's structure and ground state.", "The gap of a halide in r²SCAN is typically 25 to 35% too narrow, by our tests."], "values": {"host_band_gap_eV": 9.47, "stable_charges": [3, 2, 1, -1], "further_charges_may_be_stable": true, "transition_levels": [{"charges": "+3/+2", "above_valence_band_eV": 0.35, "below_conduction_band_eV": 9.12}, {"charges": "+2/+1", "above_valence_band_eV": 3.39, "below_conduction_band_eV": 6.08}, {"charges": "+1/-1", "above_valence_band_eV": 7.76, "below_conduction_band_eV": 1.71}], "formation_energy_with_fermi_level_at_valence_band_top_eV": {"+3": -5.21, "+2": -4.85, "+1": -1.46, "0": 6.3, "-1": 14.06}, "formation_energy_with_fermi_level_in_mid_gap_eV": 3.27, "growth_for_these_energies": {"favours_the_defect": "most", "chemical_potentials_from_elements_at_0_K_eV": {"Cu": 0.0}, "in_equilibrium_with": ["elemental Cu"]}, "unpaired_electrons": {"+3": 2, "+2": 1, "+1": 0, "-1": 0}, "capture_of_a_carrier": {"charge_before": 2, "captures": "electron", "zero_phonon_line_eV": 6.08, "relaxation_energy_eV": 2.02, "mean_phonon_energy_meV": 60, "huang_rhys_factor": 34.0, "classical_barrier_to_nonradiative_capture_eV": 2.04, "emission_peak_if_radiative_eV": 4.06, "emission_width_at_300_K_eV": 0.9}}, "structure": {"cell": {"a": 4.622, "c": 3.046}, "sites": [["Mg", "2a", 0, 0, 0], ["F", "4f", 0.303, 0.303, 0]], "relaxed_in": "r²SCAN", "starting_structure": "a calculated one from the Materials Project"}, "ground_state": {"method": "r²SCAN", "program": "our DFT code", "energy_above_hull_meV_per_atom": 0, "magnetic_order": "none"}, "notes_on_the_results": {"notes": ["Aligned by the mean electrostatic potential, HSE06's valence-band top lies 1.12 eV below r²SCAN's, and its conduction-band bottom 0.31 eV above r²SCAN's, whose gap is 8.04 eV with the supercell's settings. Unless it is said below, a deep level stays put while those edges move, so its depth changes by that edge's shift.", "The formation energies and levels are from single points in our DFT code with r²SCAN, at the same k-point, on the structures that VASP relaxed: the perfect cell's and the defect's at charges of +3, +2, +1, 0 and −1. The elements' energies are our DFT code's too, as the chemical potentials are. The structures, the spins, the orbitals that decide which states count and the relaxation that follows a capture are VASP's. So are r²SCAN's own gap and band edges above, and the energy by which the perfect crystal traps a carrier, which therefore compares only roughly with the energies here.", "The level (+1/−1) takes more than one electron at once, but there the charge 0 lies 0.00 eV higher, so near that a negative U isn't shown.", "At a charge of +1, it has 6 F at 1.90 to 2.29 Å. At a charge of +2, with one unpaired electron and 77% of the atoms' spin on one Cu, it has 6 F at 1.85 to 2.17 Å. At a charge of +3, with two unpaired electrons and 59% of the atoms' spin on one Cu, it has 6 F at 1.82 to 1.98 Å, and one Mg atom has moved 1.4 Å away from it. At a charge of −1, it has 5 F at 2.38 to 2.90 Å and 4 Mg at 2.50 Å.", "At a charge of +2 the defect can capture an electron from the conduction-band bottom, which frees 6.08 eV. The atoms then move, by 2.3 amu^½ Å in mass-weighted distance, and give 2.02 eV to phonons, so the emission peaks at 4.06 eV. Of that relaxation, 0.68 eV is the correction for the cell's size, mostly for the ions' polarisation beyond it. The motion and its forces are only those within the cell. By the forces that set off that motion, the phonons' mean energy is 60 meV, and so the Huang–Rhys factor is 34. That makes the band 0.82 eV wide at half its height in the cold, and 0.90 eV at 300 K. The two states' parabolas cross 2.0 eV up, which is the classical barrier to capture without light. Any error in HSE06's gap passes into these energies. Stiff modes rule the phonons' mean energy, so the Huang–Rhys factor is a lower bound. This isn't the light of a transition within Cu's own d or f shells, which wasn't calculated. In our tests in GaN, this method's emission peaks were 0.15 to 0.9 eV too low.", "With the Fermi level less than 2.43 eV above the valence-band top its energy is below zero, so it would form until it had pushed the Fermi level back.", "The size correction reaches 3.9 eV, so the energy at a charge of +3 and +2 is less sure. The level (+3/+2) lies inside r²SCAN's own valence band, and would leave the gap if it moved with that edge to HSE06's. By this method, the last hole at a charge of +3 is bound hardly more deeply, if at all, than one that traps itself in the perfect crystal, which gains 1.42 eV with its self-interaction avoided. So it may belong or pass to the host, and that charge may not be stable. Each charge's spin was chosen at a k-point that splits degenerate levels, and in PBEsol unless another came close there, so a higher one may be the true one. Only its likeliest places were calculated, so a lower one may have been missed. Only the nearest neighbours are listed, so longer bonds may be left out. HSE06 often makes so wide a gap too narrow, by a few tenths of an eV or, in the widest, by over 2 eV, so levels may lie further from one edge or both than is given, and one just inside the true gap may be missed. The edges' error also passes into the formation energies of charged states, and of those with a shallow or localised carrier.", "The remaining notes are on the crystal's structure and ground state.", "The crystal's relaxation began in space group Pnnm with 6 atoms in the primitive cell, and ended within 0.03 Å of the higher symmetry of space group P4_2/mnm."]}, "run_times": {"this_property": ["Our DFT code, r²SCAN single point, 7 runs: from 4 s (6 atoms, 128 k-points) to 69 s (79 atoms, 1 k-point, spin-polarised, charged cell) on 4 vCPUs, summing to 4.2 min.", "Our DFT code, HSE06 single point with band energies (6 atoms, 108 k-points, bands at 2 k-points): 10 s on 16 vCPUs (AMD EPYC).", "Our DFT code, r²SCAN single point with band energies (6 atoms, 490 k-points, bands at 4 k-points): 8 s on 4 vCPUs (AMD EPYC).", "Our DFT code, r²SCAN DFPT Γ-point phonons, permittivity and Born charges with their ground state (6 atoms, 128 k-points, further k-points of its own for the field's response): 13 s on 4 vCPUs (AMD EPYC).", "pydefect, finite-size charge corrections, 22 runs: 2 to 3 s each on 4 vCPUs (AMD EPYC), summing to 50 s.", "Its runs, timed or not, include those on the perfect crystal, and any on an element, but not those behind its hull of competing phases."]}}